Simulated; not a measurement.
{"formula": "Na2CdGe2S6", "space_group": "Cc", "property": "an insulator's quasiparticle gap, as photoemission measures it", "method": {"name": "G₀W₀, starting from the crystal as relaxed in r²SCAN", "program": "dft", "settings": {"start": "HSE06"}, "as_run": ["G₀W₀ from HSE06, by the DFT code, on the structure that r²SCAN relaxed in the DFT code, with the screening's full dependence on frequency and without spin–orbit coupling or phonons."], "by_quantity": ["band gap, least direct gap: G₀W₀ from HSE06"], "in_general": "One step of many-body perturbation theory corrects a starting functional's band edges for screened exchange and correlation. Excitons, phonons and spin–orbit coupling, which usually lower absorption edges, are left out. Started from r²SCAN it averaged 0.1 eV above 24 simple solids' measured gaps, and started from HSE06 0.3, scattering by 0.2. From r²SCAN, shallow filled d levels left gaps too narrow, by 1.4 eV in CuCl and 0.5 in ZnO, probably partly because our basis is incomplete. The DFT code calculates the quasiparticle levels. Our own scripts extrapolate them in plane waves and k-points, interpolate the corrections onto the crystal's denser bands, and for heavy atoms may estimate spin–orbit coupling from its effect in r²SCAN."}, "notes": ["G₀W₀ from HSE06, by the DFT code, on the structure that r²SCAN relaxed in the DFT code, with the screening's full dependence on frequency and without spin–orbit coupling or phonons."], "values": {"band_gap_by_G₀W₀_from_HSE06_in_eV": 4.28, "least_direct_gap_by_G₀W₀_from_HSE06_in_eV": 4.28, "excess_of_the_least_direct_gap_over_the_band_gap_by_G₀W₀_from_HSE06_in_eV": 0}, "structure": {"cell": {"a": 7.338, "b": 12.692, "c": 11.657, "beta": 98.74}, "sites": [["Na", "4a", 0, 0.0091, 0], ["Na", "4a", 0.109, 0.3001, 0.6366], ["Cd", "4a", 0.1693, 0.2503, 0.2895], ["Ge", "4a", 0.0419, 0.6385, 0.512], ["Ge", "4a", 0.3565, 0.0234, 0.7637], ["S", "4a", 0.0962, 0.0553, 0.2746], ["S", "4a", 0.1125, 0.4327, 0.8468], ["S", "4a", 0.304, 0.3417, 0.1265], ["S", "4a", 0.3497, 0.1864, 0.8159], ["S", "4a", 0.3707, 0.2804, 0.485], ["S", "4a", 0.3908, -0.0012, 0.575]], "relaxed_in": "r²SCAN", "starting_structure": "a measured one from the Crystallography Open Database"}, "notes_on_the_results": {"notes": ["Band gap by G₀W₀: 4.28 eV, direct, at Γ.", "In HSE06, G₀W₀'s two edge states lie 3.43 eV apart. With bare exact exchange in place of HSE06's exchange and correlation they would lie 9.6 eV apart, so screening takes back 5.4 eV. The quasiparticles' weights Z are 0.79 at the top and 0.82 at the bottom.", "Convergence: 12 k-points, with the screening and the empty bands cut off at 100 eV, give an unconverged 4.25 eV. Extrapolating the mesh, from 4 and 12 points, changes that by 0.00 eV. Extrapolating the basis, by runs with harder PAW files and cutoffs of up to 260 eV on a coarser mesh, from r²SCAN, and by a remainder that is fitted to higher cutoffs in small cells, changes it by +0.03 eV. The numerical error is about ±0.05 eV, mostly from the basis.", "Spin–orbit coupling changes r²SCAN's gap by under 0.02 eV."], "on_the_method": {"caveats": ["The numerical error is about ±0.05 eV, mostly from the basis."], "uncertainty_of_the_calculation": {"band gap": "0.05 eV"}}}, "run_times": {"this_calculation": ["G₀W₀@HSE06 quasiparticle energies with their ground state (22 atoms, 4 k-points, 1,320 bands, 100 eV screening cutoff): 69 s on 16 vCPUs (Intel Xeon).", "G₀W₀@HSE06 quasiparticle energies with their ground state (22 atoms, 12 k-points, 1,320 bands, 100 eV screening cutoff): 79 s on 60 vCPUs (AMD EPYC).", "G₀W₀@r²SCAN quasiparticle energies with their ground state, 2 runs (22 atoms, 1 k-point): 49 s (1,320 bands, 100 eV screening cutoff) and 1.9 min (1,413 bands, 105 eV screening cutoff) on 4 vCPUs (Intel Xeon).", "G₀W₀@r²SCAN quasiparticle energies with their ground state (22 atoms, 1 k-point, 2,684 bands, 165 eV screening cutoff): 31 s on 16 vCPUs (AMD EPYC).", "G₀W₀@r²SCAN quasiparticle energies with their ground state (22 atoms, 1 k-point, 5,210 bands, 260 eV screening cutoff): 1.8 min on 60 vCPUs (AMD EPYC).", "r²SCAN single point with band energies (22 atoms, 18 k-points, bands at 3 k-points): 20 s on 4 vCPUs (Intel Xeon).", "r²SCAN+SOC single point with band energies (22 atoms, 18 k-points, with a search for the band edges over many further k-points): 39 s on 16 vCPUs (AMD EPYC).", "Together these used 3.9 vCPU-hours."]}}